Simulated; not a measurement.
{"property": "hyperfine couplings of a paramagnetic defect, as ESR and ENDOR would see them", "host": "wurtzite AlN", "formula": "AlN", "defect": "Y on a site of Al next to an interstitial H", "symbol": "Y_Al–H_i", "charge": 0, "spin_S": "1/2", "method": "Every coupling is calculated by DFT, and not measured, in the plane-wave PAW program VASP 6.6.1 (a patched build), with the tensors as in Szász, Hornos, Marsman and Gali (Phys. Rev. B 88, 075202). Each is under its method's name: the screened hybrid HSE06; DD-PBE0, an unscreened hybrid with a share of 1/ε∞ = 0.236 of exact exchange (with ε∞ from r²SCAN in our DFT code); the meta-GGA r²SCAN; or the GGA PBEsol. With less exact exchange a trapped carrier tends to spread further. The cell has 160 sites, on r²SCAN's lattice from our DFT code, with the Γ point alone, a cutoff of 400 eV and the PAW files Al_GW, H, N and Y_sv. The starting structure and the spin came from an earlier search over sites, shapes and spins, in r²SCAN and HSE06 in our DFT code. HSE06 relaxed it at that spin, aiming at forces under 0.05 eV/Å. Each method was then made self-consistent at that one structure and spin, from HSE06's orbitals. To show the one k-point's error, which is probably smaller in the hybrids, PBEsol was also run on a 2×2×2 Monkhorst–Pack mesh. The contact term includes VASP's perturbative term for the core's polarisation at N, which VASP finds with a GGA's potential in every method. It leaves out the frozen core's polarisation at Al and Y. The calculation is scalar-relativistic, with no spin–orbit coupling, and so has no g shift and no orbital term. It has no vibrations either. Nuclear spins, moments and abundances are from EasySpin's table, after Stone (IAEA INDC(NDS)-0658 and 0650).", "lab_check": "For nuclei other than transition-metal guests' own, the method passed its check against 73 measured couplings of 45 centres: HSE06's median error in a coupling's size was 7%, with 65 within 30%. DD-PBE0's was 7%, r²SCAN's 10% and PBEsol's 19%. HSE06's median error in 16 measured quadrupole couplings' sizes was 8%, and 58 of 71 centres had the point group of their source's model. Signs weren't checked, and many of the measured values were read from abstracts or from others' tables. Another 8 measured centres have no finished calculation.", "known_error": "In tests in HSE06 on a few centres, the largest coupling of the atom with the most spin changed by up to 7% in a cell twice as large (5 centres, in SiC, AlN, Si₃N₄ and HfO₂), by up to 3% with a higher cutoff and finer grids (9 centres), and by under 1% when relaxed further (10). In the first two of those tests, weaker couplings changed by up to 11% and 6%. All of those were at the Γ point. For five more centres in smaller cells of InGaZnO₄, In₂O₃ and ZnO, three of them at a mean-value point, the higher cutoff and finer grids changed none by over 4%. In narrower gaps the spin reaches further, and the errors are larger: for Se⁺ in Si, in PBEsol, 512 sites on a mesh changed the nearest Si's coupling by about 20%, and a weaker one by over a factor of two. Each PAW file was tested on a few small radicals or free ions, against all-electron X2C in PySCF in the same functional, with the coupling's operator by our own code. Each isotope below has VASP's error in a for the worst test with s-like spin, and for the worst with pure p or d spin, whose a comes from polarisation alone, where there was such a test. Those errors are percentages of the all-electron HSE06 value, and a positive one lies on the side away from zero. With p or d spin, much of r²SCAN's and PBEsol's difference from HSE06 in a is this error in the core's treatment, so b and the atoms' spins compare the functionals more fairly. The field gradients weren't tested in that way. Quadrupole couplings of B, Zn, Ga, Ge and In may be somewhat off. Searching 61 defects again, with three times the random moves, found a lower state at 7 of their 183 stable charges (4%).", "definitions": "Couplings are for H = S·A·I, with the state's whole spin S, and include the sign of the isotope's magnetic moment. The isotropic part a is the contact term. The axial part b is half of the dipolar principal value of largest size, so an axial tensor has a + 2b along its axis and a − b across it. At g = 2, 28.0 MHz splits a line by 1 mT. Vzz is the electric field gradient's principal value of largest size, and η is |Vxx − Vyy|/|Vzz|. In the methods other than HSE06, b and Vzz are from the principal values whose axes lie nearest to HSE06's. An atom's spin is the net spin, in electrons, of all the space that is nearer to it than to any other atom, so a vacancy's is shared among its neighbours. The parts by angular momentum are those within its PAW sphere, which misses much of a diffuse orbital and can take in some of a neighbour's. Places are in Å from the defect's middle. They and the axes are in the Cartesian frame of the primitive cell below. A small v is a vacancy.", "notes": ["In the search this charge was never the lowest, at any Fermi level in the gap, so it would be seen only out of equilibrium, as after light or irradiation.", "The quadrupole coupling of Al may be somewhat too small, through its PAW file."], "structure_in_HSE06": {"in_words": "One Y lies on a 4-fold site of Al, with 1 H at 2.15 Å and 5 N at 2.16 to 2.90 Å. One H lies between the sites, with 3 Al at 2.00 to 2.35 Å, 4 N at 2.04 to 2.28 Å and 1 Y at 2.15 Å. Those two atoms are 2.15 Å apart.", "atoms_as_element_x_y_z_spin": ["Y -0.83 -0.48 -0.49 0.02", "H 0.83 0.48 0.49 0.53", "Al 2.34 -0.48 -0.40 0.00", "Al 0.76 2.27 -0.40 0.00", "N 0.75 2.23 1.53 0.09", "N 2.31 -0.48 1.53 0.09", "N -2.62 -1.52 -1.09 0.03", "N 0.97 -1.52 -1.09 0.02", "N -0.83 1.60 -1.09 0.02", "N -0.82 -0.48 1.73 0.04", "N 2.31 1.33 -1.01 0.07", "Al 2.31 1.33 2.12 0.00", "Al -0.82 1.34 2.16 0.00", "Al 0.76 -1.39 2.16 0.00"]}, "spin_on_all_atoms_by_element": {"HSE06": {"Al": 0.06, "H": 0.53, "N": 0.4, "Y": 0.02}, "DD-PBE0": {"Al": 0.06, "H": 0.53, "N": 0.4, "Y": 0.02}, "r²SCAN": {"Al": 0.06, "H": 0.51, "N": 0.42, "Y": 0.02}, "PBEsol": {"Al": 0.08, "H": 0.47, "N": 0.43, "Y": 0.02}, "PBEsol on the mesh": {"Al": 0.08, "H": 0.47, "N": 0.43, "Y": 0.02}}, "isotopes": {"¹H": {"I": "1/2", "γ/2π_MHz/T": 42.577, "natural_abundance_percent": 99.9885, "tests_on_radicals": {"with s-like spin": {"all_electron_a_in_HSE06_MHz": 1440, "VASP's_error_percent": {"HSE06": 0, "r²SCAN": 1, "PBEsol": 0}}}}, "⁸⁹Y": {"I": "1/2", "γ/2π_MHz/T": -2.095, "natural_abundance_percent": 100.0, "tests_on_radicals": {"with pure d spin": "none", "with s-like spin": {"all_electron_a_in_HSE06_MHz": -782, "VASP's_error_percent": {"HSE06": 3, "r²SCAN": 4, "PBEsol": 3}}, "VASP's_error_in_b_in_HSE06_percent": 8}}, "²⁷Al": {"I": "5/2", "γ/2π_MHz/T": 11.103, "Q_barn": 0.1466, "natural_abundance_percent": 100.0, "tests_on_radicals": {"with s-like spin": {"all_electron_a_in_HSE06_MHz": 640, "VASP's_error_percent": {"HSE06": -1, "r²SCAN": -5, "PBEsol": 0}}, "with pure p spin": {"all_electron_a_in_HSE06_MHz": -118, "VASP's_error_percent": {"HSE06": 4, "r²SCAN": 11, "PBEsol": -4}}, "VASP's_error_in_b_in_HSE06_percent": 0}}, "¹⁴N": {"I": "1", "γ/2π_MHz/T": 3.078, "Q_barn": 0.02044, "natural_abundance_percent": 99.632, "tests_on_radicals": {"with s-like spin": {"all_electron_a_in_HSE06_MHz": 127, "VASP's_error_percent": {"HSE06": 2, "r²SCAN": 13, "PBEsol": 5}}, "with pure p spin": {"all_electron_a_in_HSE06_MHz": 26.2, "VASP's_error_percent": {"HSE06": 6, "r²SCAN": 67, "PBEsol": 22}}, "VASP's_error_in_b_in_HSE06_percent": 3}}}, "about_the_shells": "No symmetry was imposed on the runs. The approximate point group has those of the crystal's operations that keep the nearby atoms within 0.07 Å (0.2 Å in a flexible network, if its bonds match), and the main spins and their couplings within 15%, in HSE06 or on a mesh if one was run. Spins and tensors are averaged over it, since the supercell and its k-point often have less symmetry than the defect. Where they split like nuclei by more than that, the group found is too low. A shell is the nuclei of one element that lie about as far from the defect's middle and whose principal values match within about 5% of the largest, by symmetry or by chance. Its values are their mean, and its place, neighbours and axis are those of one of them. Only the defect's own atoms, those with the most spin and the most strongly coupled are given, and none that lies nearly as close to the defect's image in the next cell. The values are for one frozen structure, whose spin can be gathered on fewer atoms than ESR finds. A real centre that hops or tunnels between like distortions shows their average, and one on another of the host's sites may differ.", "approximate_point_group": "Cs", "shells": [{"nucleus": "¹H", "count": 1, "role": "the defect's own and the one with the most spin in HSE06", "place_Å": "0.83 0.48 0.49", "neighbours": "2 Al at 2.00 Å, 4 N at 2.04 to 2.28 Å and 1 Y at 2.15 Å", "spin_on_each_atom": {"HSE06": 0.531, "DD-PBE0": 0.529, "r²SCAN": 0.509, "PBEsol": 0.468, "PBEsol on the mesh": 0.466}, "spin_in_its_sphere_in_HSE06": {"s": 0.284, "p": 0.002}, "isotropic_a_MHz": {"HSE06": 1083, "DD-PBE0": 1081, "r²SCAN": 1082, "PBEsol": 919, "PBEsol on the mesh": 916}, "axial_b_MHz": {"HSE06": 2.33, "DD-PBE0": 2.31, "r²SCAN": 2.23, "PBEsol": 1.8, "PBEsol on the mesh": 1.85}, "principal_values_in_HSE06_MHz": [1088, 1081, 1081]}, {"nucleus": "⁸⁹Y", "count": 1, "role": "the defect's own", "place_Å": "-0.83 -0.48 -0.49", "from_the_nearest_atom_with_the_most_spin_Å": 2.15, "neighbours": "1 H at 2.15 Å and 5 N at 2.16 to 2.90 Å", "spin_on_each_atom": {"HSE06": 0.019, "DD-PBE0": 0.019, "r²SCAN": 0.018, "PBEsol": 0.022, "PBEsol on the mesh": 0.023}, "spin_in_its_sphere_in_HSE06": {"s": -0.002, "p": 0.028, "d": 0.021, "f": 0.014}, "isotropic_a_MHz": {"HSE06": 5.35, "DD-PBE0": 5.4, "r²SCAN": 3.67, "PBEsol": 3.54, "PBEsol on the mesh": 3.27}, "axial_b_MHz": {"HSE06": -6.29, "DD-PBE0": -6.31, "r²SCAN": -6.52, "PBEsol": -6.68, "PBEsol on the mesh": -6.58}, "principal_values_in_HSE06_MHz": [11.7, 11.6, -7.23], "axis_of_b_in_HSE06": "0.83 0.48 0.29"}, {"nucleus": "²⁷Al", "count": 2, "place_Å": "0.74 4.03 2.10", "from_the_nearest_atom_with_the_most_spin_Å": 3.9, "neighbours": "4 N at 1.88 to 1.89 Å", "spin_on_each_atom": {"HSE06": 0.014, "DD-PBE0": 0.014, "r²SCAN": 0.015, "PBEsol": 0.015, "PBEsol on the mesh": 0.014}, "spin_in_its_sphere_in_HSE06": {"s": 0.003, "p": 0.007, "d": 0.002}, "isotropic_a_MHz": {"HSE06": 29.3, "DD-PBE0": 29.7, "r²SCAN": 32.0, "PBEsol": 32.3, "PBEsol on the mesh": 29.0}, "axial_b_MHz": {"HSE06": 3.38, "DD-PBE0": 3.39, "r²SCAN": 3.5, "PBEsol": 3.4, "PBEsol on the mesh": 3.41}, "principal_values_in_HSE06_MHz": [36.0, 25.9, 25.8], "axis_of_b_in_HSE06": "-0.02 0.97 0.25", "quadrupole_coupling_eQVzz/h_MHz": {"HSE06": 1.61, "DD-PBE0": 1.61, "r²SCAN": 1.6, "PBEsol": 1.59, "PBEsol on the mesh": 1.58}, "η_in_HSE06": 0.67}, {"nucleus": "¹⁴N", "count": 2, "place_Å": "0.75 2.23 1.53", "from_the_nearest_atom_with_the_most_spin_Å": 2.04, "neighbours": "4 Al at 1.89 to 1.93 Å and 1 H at 2.04 Å", "spin_on_each_atom": {"HSE06": 0.086, "DD-PBE0": 0.086, "r²SCAN": 0.089, "PBEsol": 0.085, "PBEsol on the mesh": 0.084}, "spin_in_its_sphere_in_HSE06": {"s": 0.007, "p": 0.06}, "isotropic_a_MHz": {"HSE06": 16.2, "DD-PBE0": 16.1, "r²SCAN": 18.2, "PBEsol": 13.6, "PBEsol on the mesh": 12.6}, "core's_part_of_a_in_HSE06_MHz": -4.33, "axial_b_MHz": {"HSE06": 4.71, "DD-PBE0": 4.71, "r²SCAN": 4.94, "PBEsol": 4.42, "PBEsol on the mesh": 4.4}, "principal_values_in_HSE06_MHz": [25.6, 11.5, 11.4], "axis_of_b_in_HSE06": "0.04 0.79 0.61", "quadrupole_coupling_eQVzz/h_MHz": {"HSE06": 0.31, "DD-PBE0": 0.31, "r²SCAN": 0.32, "PBEsol": 0.3, "PBEsol on the mesh": 0.28}, "η_in_HSE06": 0.47}, {"nucleus": "¹⁴N", "count": 1, "place_Å": "2.31 1.33 -1.01", "from_the_nearest_atom_with_the_most_spin_Å": 2.27, "neighbours": "4 Al at 1.88 to 1.91 Å", "spin_on_each_atom": {"HSE06": 0.07, "DD-PBE0": 0.07, "r²SCAN": 0.073, "PBEsol": 0.071, "PBEsol on the mesh": 0.072}, "spin_in_its_sphere_in_HSE06": {"s": 0.005, "p": 0.049}, "isotropic_a_MHz": {"HSE06": 10.6, "DD-PBE0": 10.5, "r²SCAN": 12.2, "PBEsol": 9.01, "PBEsol on the mesh": 8.02}, "core's_part_of_a_in_HSE06_MHz": -3.56, "axial_b_MHz": {"HSE06": 3.87, "DD-PBE0": 3.88, "r²SCAN": 4.06, "PBEsol": 3.69, "PBEsol on the mesh": 3.78}, "principal_values_in_HSE06_MHz": [18.3, 6.76, 6.68], "axis_of_b_in_HSE06": "0.72 0.42 -0.55", "quadrupole_coupling_eQVzz/h_MHz": {"HSE06": -0.09, "DD-PBE0": -0.09, "r²SCAN": -0.09, "PBEsol": -0.08, "PBEsol on the mesh": -0.09}}, {"nucleus": "²⁷Al", "count": 1, "place_Å": "-2.39 -1.39 2.16", "from_the_nearest_atom_with_the_most_spin_Å": 4.08, "neighbours": "4 N at 1.87 to 1.89 Å", "spin_on_each_atom": {"HSE06": 0.006, "DD-PBE0": 0.006, "r²SCAN": 0.006, "PBEsol": 0.007, "PBEsol on the mesh": 0.006}, "spin_in_its_sphere_in_HSE06": {"s": 0.002, "p": 0.003, "d": 0.001}, "isotropic_a_MHz": {"PBEsol": 17.1, "PBEsol on the mesh": 12.2}, "axial_b_MHz": {"HSE06": 1.5, "DD-PBE0": 1.51, "r²SCAN": 1.5, "PBEsol": 1.53, "PBEsol on the mesh": 1.62}, "principal_values_in_HSE06_MHz": [17.7, 13.2, 13.2], "axis_of_b_in_HSE06": "0.86 0.49 -0.15", "quadrupole_coupling_eQVzz/h_MHz": {"HSE06": -1.81, "DD-PBE0": -1.81, "r²SCAN": -1.76, "PBEsol": -1.8, "PBEsol on the mesh": -1.71}, "η_in_HSE06": 0.12}, {"nucleus": "²⁷Al", "count": 2, "place_Å": "0.76 2.27 -0.40", "from_the_nearest_atom_with_the_most_spin_Å": 2.0, "neighbours": "4 N at 1.85 to 1.93 Å and 1 H at 2.00 Å", "spin_on_each_atom": {"HSE06": 0.003, "DD-PBE0": 0.003, "r²SCAN": 0.002, "PBEsol": 0.007, "PBEsol on the mesh": 0.007}, "spin_in_its_sphere_in_HSE06": {"s": -0.001, "p": -0.004, "d": 0.006}, "isotropic_a_MHz": {"PBEsol": 0.39, "PBEsol on the mesh": 3.15}, "axial_b_MHz": {"HSE06": 0.84, "DD-PBE0": 0.84, "r²SCAN": 0.64, "PBEsol": 1.03, "PBEsol on the mesh": 1.07}, "principal_values_in_HSE06_MHz": [-11.0, -10.7, -8.32], "axis_of_b_in_HSE06": "0.17 0.97 -0.19", "quadrupole_coupling_eQVzz/h_MHz": {"HSE06": 4.32, "DD-PBE0": 4.32, "r²SCAN": 4.21, "PBEsol": 4.29, "PBEsol on the mesh": 4.25}, "η_in_HSE06": 0.21}, {"nucleus": "¹⁴N", "count": 1, "place_Å": "-0.82 -0.48 1.73", "from_the_nearest_atom_with_the_most_spin_Å": 2.28, "neighbours": "3 Al at 1.87 Å and 1 Y at 2.22 Å", "spin_on_each_atom": {"HSE06": 0.041, "DD-PBE0": 0.041, "r²SCAN": 0.041, "PBEsol": 0.043, "PBEsol on the mesh": 0.045}, "spin_in_its_sphere_in_HSE06": {"s": 0.002, "p": 0.029}, "isotropic_a_MHz": {"HSE06": 5.68, "DD-PBE0": 5.62, "r²SCAN": 6.7, "PBEsol": 4.57, "PBEsol on the mesh": 3.89}, "core's_part_of_a_in_HSE06_MHz": -2.09, "axial_b_MHz": {"HSE06": 2.4, "DD-PBE0": 2.41, "r²SCAN": 2.44, "PBEsol": 2.36, "PBEsol on the mesh": 2.5}, "principal_values_in_HSE06_MHz": [10.5, 3.28, 3.28], "axis_of_b_in_HSE06": "0.69 0.40 -0.61", "quadrupole_coupling_eQVzz/h_MHz": {"HSE06": -1.03, "DD-PBE0": -1.03, "r²SCAN": -1.02, "PBEsol": -0.93, "PBEsol on the mesh": -0.96}, "η_in_HSE06": 0.0}], "agreement_between_methods": {"about": "Each is against HSE06. The overlap is 1 − Σ|s − s′|/Σ(|s| + |s′|) over all atoms, and is 1 where their spins are the same. The counts and the mean are over the shells above that have a principal value of 5 MHz or more in HSE06, and the mean is of the changes' sizes, in the principal value whose axis lies nearest to that of HSE06's largest. DD-PBE0 has nearly HSE06's share of exact exchange in this host, so their agreement is little test.", "DD-PBE0": {"overlap_of_the_atoms'_spins": 1.0, "shells_with_the_same_sign_of_a": "8 of 8", "same_strongest_shell": true, "mean_change_in_the_largest_principal_value_percent": 1}, "r²SCAN": {"overlap_of_the_atoms'_spins": 0.97, "shells_with_the_same_sign_of_a": "8 of 8", "same_strongest_shell": true, "mean_change_in_the_largest_principal_value_percent": 11}, "PBEsol": {"overlap_of_the_atoms'_spins": 0.93, "shells_with_the_same_sign_of_a": "7 of 8", "same_strongest_shell": true, "mean_change_in_the_largest_principal_value_percent": 22}}, "host_crystal": {"space_group": "P6_3mc", "primitive_cell_Å": ["3.1071 0.0000 0.0000", "-1.5536 2.6908 0.0000", "0.0000 0.0000 4.9789"], "supercell_matrix": [[-4, 0, 0], [1, -2, 2], [2, 5, 0]], "nearest_image_Å": 12.4}, "run_times": ["a rough start in PBEsol or PBEsol+U, an HSE06 relaxation, and the couplings in HSE06 and then in the three other methods, and in PBEsol on a mesh, in VASP (161 atoms): 2,366 s on 16 vCPUs (Intel Xeon)."]}